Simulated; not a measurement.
{"formula": "CdZnSe2", "space_group": "P3m1", "property": "point defect", "of": {"defect": "Se on Cd's site"}, "method": {"name": "HSE06 supercell at one k-point, with the atoms held where r²SCAN+rVV10 left them after a search in PBEsol, and corrected for its size", "program": "VASP 6.6.1, with our DFT code for the band gap and the permittivities, and pydefect 0.10.1 for the correction"}, "notes": ["Charges from +4 to −2 were calculated, in a supercell of 48 atoms whose images lie 10.7 Å apart. There, at one mean-value k-point, away from Γ, VASP relaxed 27 defect structures with PBEsol, and then, with r²SCAN+rVV10, the best at each charge that the defect held. A relaxation stops, often at its first step in the second functional, once it is predicted to gain under 4 meV more in the first or 8 meV in the second, and that gain is counted. One that runs out of steps may have up to 50 meV left. The size correction (after Kumagai and Oba) uses a static permittivity of 9.5 to 9.7 by axis.", "Only the nearest neighbours are listed, so longer bonds may be left out.", "The remaining notes are on the crystal's structure and ground state.", "The gap in r²SCAN+rVV10 is typically 20 to 30% too narrow, by our tests."], "caution": "Some of these results are doubtful; see the notes after them.", "structure": {"cell": {"a": 4.13, "c": 6.857}, "sites": [["Cd", "1a", 0, 0, 0], ["Zn", "1b", "1/3", "2/3", 0.492], ["Se", "1a", 0, 0, 0.3836], ["Se", "1b", "1/3", "2/3", 0.8476]], "relaxed_in": "r²SCAN+rVV10", "starting_structure": "a calculated one from the Open Quantum Materials Database"}, "values": {"host_band_gap_eV": 1.76, "stable_charges": [2, 1, 0, -2], "transition_levels": [{"charges": "+2/+1", "above_valence_band_eV": 0.29, "below_conduction_band_eV": 1.47}, {"charges": "+1/0", "above_valence_band_eV": 0.53, "below_conduction_band_eV": 1.23}, {"charges": "0/-2", "above_valence_band_eV": 1.48, "below_conduction_band_eV": 0.28}]}, "ground_state": {"method": "r²SCAN+rVV10", "program": "our DFT code", "energy_above_hull_meV_per_atom": 29, "magnetic_order": "none"}, "notes_on_the_results": {"notes": ["VASP then ran HSE06 on five of the defect's structures and on the perfect cell, with the atoms held. Those are the states that were stable in r²SCAN or might become so, and the hybrid hasn't tested any other charge. The valence-band top is the perfect cell's highest level, moved by r²SCAN's step from its k-point to the true top, and the gap of 1.8 eV is HSE06's by our DFT code.", "As the Fermi level rises through the gap, the defect's charge goes from +2 to +1, then 0, then −2. (+2/+1) lies 0.29 eV above the valence-band top and 1.47 eV below the conduction-band bottom. (+1/0) lies 0.53 eV above the valence-band top and 1.23 eV below the conduction-band bottom. (0/−2) lies 1.48 eV above the valence-band top and 0.28 eV below the conduction-band bottom. It takes more than one electron at once (negative U), and there the charge −1 lies 0.15 eV higher.", "Counting from the valence-band top, the study from r²SCAN+rVV10's energies, in the same gap, has (+2/+1) at 0.21 eV; (+1/0) at 0.53 eV; (0/−2) at 1.35 eV.", "At a charge of +2, it has 4 Se at 2.45 to 2.90 Å, where Cd had 4 Se at 2.60 to 2.63 Å. At a charge of +1, with one unpaired electron and 84% of the atoms' spin on two Se, it has 4 Se at 2.47 to 2.96 Å, where Cd had 4 Se at 2.60 to 2.63 Å, and lies 0.6 Å off the site. At a charge of 0, it has 3 Se at 2.50 to 2.67 Å, where Cd had 4 Se at 2.60 to 2.63 Å (of which 1 Se is now 3.29 Å away), and lies 0.9 Å off the site. At a charge of −2, it has 2 Se at 2.39 to 2.91 Å and 1 Zn at 2.41 Å, where Cd had 4 Se at 2.60 to 2.63 Å (of which 2 Se are now 3.52 to 3.56 Å away), and lies 1.7 Å off the site, and one Se atom has moved 0.9 Å away from the defect's site.", "That near the valence-band top, and at so high a charge, (+2/+1) may not lie in the gap at all, given the error of the correction for the cell's size. That near the conduction-band bottom, and at so high a charge, (0/−2) may not lie in the gap at all, given the error of the correction for the cell's size.", "The remaining notes are on the crystal's structure and ground state.", "Another structure of this formula, one built by analogy in space group I-42d, lies 25 meV per atom below the crystal."], "on_the_method": {"known_error": "This sort of defect wasn't checked systematically, but donors' levels deeper than 0.1 eV were 0.3 eV from measured ones on average, and anion vacancies' 0.5 eV."}}, "run_times": {"this_property": ["Our DFT code, r²SCAN single point, 2 runs (4 atoms): 5 s (144 k-points) and 8 s (450 k-points) on 4 vCPUs (AMD EPYC).", "Our DFT code, r²SCAN single point with band energies, 2 runs (4 atoms, 144 k-points): 7 s (bands at 4 k-points) and 10 s (bands at 82 k-points) on 4 vCPUs (AMD EPYC).", "Our DFT code, HSE06 single point (4 atoms, 196 k-points): 22 s on 16 vCPUs (Intel Xeon).", "Our DFT code, r²SCAN single point with band energies (4 atoms, 240 k-points, bands at 4 k-points): 9 s on 4 vCPUs (Intel Xeon).", "Our DFT code, r²SCAN DFPT Γ-point phonons, permittivity and Born charges with their ground state (4 atoms, 288 k-points, 648-point k-mesh for the density and further k-points of its own for the field's response): 41 s on 16 vCPUs (Intel Xeon).", "pydefect, finite-size charge corrections, 29 runs: 2 to 3 s each on 4 vCPUs, summing to 65 s.", "Its runs, timed or not, include those on the perfect crystal, and the semilocal search for the defect's structures."]}}